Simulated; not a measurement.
{"formula": "La2ScPd4Al3", "space_group": "P-4m2", "property": "orbital make-up of the electronic states", "method": {"name": "r²SCAN, with Löwdin's projections of the states", "program": "our DFT code", "known_error": "In our tests on 61 crystals, our DFT code and VASP agreed within 0.05 eV on a centre and 1 point on a share nine times in ten, but another choice of orbitals often changes a share by 10 to 60% of itself, and typically moves a centre by 0.1 eV, or by 0.3 for an early metal's d and 0.7 for a metal's p."}, "notes": ["Our DFT code projects the states on free atoms' orbitals, made orthogonal by Löwdin's method, and our own script averages over energy, so counts and shares are approximate.", "A shell's centre is the mean energy of the middle 80% of its filled states, over all its element's atoms, and its marks are the means around their 10% and 90% points. Its count includes its share of the bonds, so a formally empty shell has one too.", "Energies are from the Fermi level, and states are counted down to −12 eV, or −17 for La 5d, Sc 3d and Al 3p. A shell may have gaps between its marks, so its centre is a mean and needn't be a level. Weight in a distant band can pull a mark far out, and the centre too.", "Densities of states are of both spins, and are converged to about 5%, except beside narrow peaks and in dips. Those at the Fermi level are averaged over about 0.1 eV, so beside a steep edge they take in its tail.", "The rest of the states lies in shells that aren't named, such as most elements' outer s, or in no orbital, as between the atoms. Most metals' empty p shells aren't projected on, so their neighbours' counts and shares take in part of that weight.", "The d shells of La and Sc are wide enough to take in part of the neighbours' states, so their weight in the filled states and at the Fermi level can be too high.", "The f shell of La is empty in the free atom, so its count is mixed in from other states, and its weight in the filled states and at the Fermi level depends much on the projection."], "structure": {"cell": {"a": 4.398, "c": 10.587}, "sites": [["La", "2g", 0, 0.5, 0.2627], ["Sc", "1a", 0, 0, 0], ["Pd", "1c", 0.5, 0.5, 0.5], ["Pd", "1d", 0, 0, 0.5], ["Pd", "2g", 0, 0.5, 0.8559], ["Al", "1b", 0.5, 0.5, 0], ["Al", "2g", 0, 0.5, 0.6161]], "relaxed_in": "r²SCAN", "starting_structure": "a calculated one from the Alexandria database"}, "values": {"filled_shells": {"La 5d": {"electrons_per_atom": 2.1, "centre_eV": -2.16, "lower_mark_eV": -5.5, "upper_mark_eV": -0.2}, "La 4f": {"electrons_per_atom": 0.1, "centre_eV": -1.92, "lower_mark_eV": -4.4, "upper_mark_eV": -0.2}, "Sc 3d": {"electrons_per_atom": 1.7, "centre_eV": -2.02, "lower_mark_eV": -4.5, "upper_mark_eV": -0.2}, "Pd 4d": {"electrons_per_atom": 9.3, "centre_eV": -3.63, "lower_mark_eV": -4.7, "upper_mark_eV": -2.6}, "Al 3p": {"electrons_per_atom": 2.2, "centre_eV": -2.41, "lower_mark_eV": -4.7, "upper_mark_eV": -0.3}}, "states_at_the_fermi_level_per_eV_per_atom": 0.65, "mean_states_per_eV_per_atom_in_ranges_from_the_fermi_level": {"−1.5 to 0 eV": 0.53, "−0.3 to 0 eV": 0.74, "0 to 0.3 eV": 0.69, "0 to 1.5 eV": 0.64}, "shares_at_the_fermi_level_percent": {"Al 3p": 32, "La 5d": 29, "Sc 3d": 13, "Pd 4d": 13, "La 4f": 3, "the rest": 11}, "states_at_the_fermi_level_per_eV_per_atom_of_its_element": {"La 5d": 0.96, "La 4f": 0.091, "Sc 3d": 0.83, "Pd 4d": 0.2, "Al 3p": 0.69}}, "ground_state": {"method": "r²SCAN", "program": "our DFT code", "energy_above_hull_meV_per_atom": 31, "magnetic_order": "none"}, "notes_on_the_results": {"notes": ["Within 1.5 eV of the Fermi level the density of states, per eV and atom and averaged over about 0.1 eV, is highest (0.91) at +0.35 eV. It stays above half of that from −0.88 to +1.08 eV. Within 1.5 eV of the Fermi level it is lowest (0.23) at −1.05 eV."]}, "run_times": {"this_property": ["Our DFT code, r²SCAN single point with density of states (10 atoms, 256 k-points, 1,575-point k-mesh for the density of states): 33 s on 16 vCPUs (AMD EPYC)."]}}